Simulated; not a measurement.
{"formula": "Sr2ZrSnO6", "space_group": "P2_1/c", "property": "large polarons", "method": {"name": "r²SCAN, by Fröhlich's model and Feynman's solution of it, from the band masses, the Born charges and the vibrations at Γ", "program": "dft", "known_error": "In our tests on six simple semiconductors and halides, the electrons' coupling lay within 20% of the value that follows from measurements in five (listed by Devreese, arXiv:cond-mat/0004497) and was half of it in CuCl (whose measured phonon we took from memory), and holes, edges of d or f bands and compounds of Pb, Bi or Po weren't tested."}, "notes": ["Spin–orbit coupling is left out. Where an edge is made of the levels of Sn, other than s levels, it can change that carrier's mass severalfold, and the other values change with the mass.", "Masses are in electron masses, at the polar phonons' energy from each band edge, and α is the Fröhlich coupling. The model leaves out short-range forces, which can trap a carrier whatever its α.", "Here k is in the reciprocal vectors of the cell that is given.", "The remaining notes are on the crystal's structure and ground state.", "The gap in r²SCAN is typically 20 to 30% too narrow, by our tests."], "caution": "Some of these results are doubtful; see the notes after them.", "values": {"electron_frohlich_coupling": 2.27, "electron_polaron_binding_meV": 156, "electron_polaron_mass_m_e": 0.92, "hole_frohlich_coupling": null, "hole_polaron_binding_meV": null, "hole_polaron_mass_m_e": null, "mean_longitudinal_polar_phonon_meV": 67}, "structure": {"cell": {"a": 5.761, "b": 5.783, "c": 9.977, "beta": 125.22}, "sites": [["Sr", "4e", 0.2561, 0.026, 0.7504], ["Zr", "2a", 0, 0, 0], ["Sn", "2d", 0.5, 0, 0.5], ["O", "4e", 0.1842, 0.014, 0.2517], ["O", "4e", 0.256, 0.7172, 0.0357], ["O", "4e", 0.3188, 0.22, 0.0352]], "relaxed_in": "r²SCAN", "starting_structure": "a calculated one from the Alexandria database"}, "ground_state": {"method": "r²SCAN", "program": "dft", "energy_above_hull_meV_per_atom": 0, "magnetic_order": "none"}, "notes_on_the_results": {"notes": ["ε∞ is 4.01 and ε₀ is 21.2, and 1/ε∞ − 1/ε₀, as a mean over directions, is 0.202. The longitudinal polar modes that screen most lie between 51 and 90 meV.", "Electrons, at Γ: the conductivity mass is 0.59, and α uses ⟨√m⟩² = 0.59. Summed over the polar modes, α is 2.27, and with a mean phonon of 67 meV the length √(ħ/2mω) is 9.8 Å. The polaron is bound by 156 meV, and its mass is 0.92. Another valley at a point near k = (0.5, 0.5, −0.5), 0.06 eV further from the gap, is left out.", "Holes, at a point near k = (0.34, 0.31, −0.39): the conductivity mass is 2.6, and α uses ⟨√m⟩² = 3.5. Summed over the polar modes, α is 5.54, and with a mean phonon of 67 meV the length √(ħ/2mω) is 4.0 Å. The polaron is bound by 408 meV, and its mass is 29. With the band's anisotropy, the coupling is taken to add to the polaron's mass as α = 6.67 would in a round band. By direction and band, the masses run from about 1.8 to 14 or more, so one mass stands for them only roughly. The polaron's binding and mass are unsure, since so strongly coupled a carrier may well trap itself and hop, which a large polaron's model doesn't describe. None of these numbers for the holes counts as a value, since in r²SCAN another valley at a point near k = (0.03, 0, −0.51), or a flat stretch of the band, lies within 0.05 eV of their edge, and the model leaves that out."]}, "run_times": {"this_property": ["r²SCAN DFPT Γ-point phonons, permittivity and Born charges with their ground state (20 atoms, 36 k-points, further k-points of its own for the field's response): 74 s on 16 vCPUs (Intel Xeon).", "r²SCAN single point with band energies, 2 runs (20 atoms, 36 k-points): 13 s (bands at 105 k-points) and 27 s (bands at 393 k-points) on 16 vCPUs (Intel Xeon).", "r²SCAN single point with band energies, 7 runs (20 atoms, 36 k-points): from 7 s (bands at 1 k-point) to 20 s (bands at 15 k-points) on 4 vCPUs, summing to 95 s.", "Together these used 37 vCPU-minutes."]}}